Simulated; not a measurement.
{"formula": "Au3SbTe", "space_group": "R3m", "property": "orbital make-up of the electronic states", "method": {"name": "r²SCAN+rVV10, with Löwdin's projections of the states", "program": "our DFT code", "known_error": "In our tests on 61 crystals, our DFT code and VASP agreed within 0.05 eV on a centre and 1 point on a share nine times in ten, but another choice of orbitals often changes a share by 10 to 60% of itself, and typically moves a centre by 0.1 eV, or by 0.3 for an early metal's d and 0.7 for a metal's p."}, "notes": ["Our DFT code projects the states on free atoms' orbitals, made orthogonal by Löwdin's method, and our own script averages over energy, so counts and shares are approximate.", "A shell's centre is the mean energy of the middle 80% of its filled states, over all its element's atoms, and its marks are the means around their 10% and 90% points. Its count includes its share of the bonds, so a formally empty shell has one too.", "Energies are from the Fermi level, and states are counted down to −12 eV, or −17 for Sb 5s, Sb 5p, Te 5s and Te 5p. A shell may have gaps between its marks, so its centre is a mean and needn't be a level. Weight in a distant band can pull a mark far out, and the centre too.", "Densities of states are of both spins, and are converged to about 5%, except beside narrow peaks and in dips. Those at the Fermi level are averaged over about 0.1 eV, so beside a steep edge they take in its tail.", "The rest of the states lies in shells that aren't named, such as most elements' outer s, or in no orbital, as between the atoms. Most metals' empty p shells aren't projected on, so their neighbours' counts and shares take in part of that weight.", "These states are calculated without spin–orbit coupling, which would split Au 5d, Sb 5p and Te 5p."], "structure": {"cell": {"a": 8.464, "c": 6.621}, "sites": [["Au", "9b", 0.1657, 0.8343, 0], ["Sb", "3a", 0, 0, 0.4386], ["Te", "3a", 0, 0, 0.8608]], "relaxed_in": "r²SCAN+rVV10", "starting_structure": "a calculated one from the Alexandria database"}, "values": {"filled_shells": {"Au 5d": {"electrons_per_atom": 9.7, "centre_eV": -3.41, "lower_mark_eV": -4.8, "upper_mark_eV": -2.2}, "Sb 5s": {"electrons_per_atom": 1.7, "centre_eV": -9.38, "lower_mark_eV": -11.3, "upper_mark_eV": -4.1}, "Sb 5p": {"electrons_per_atom": 3.4, "centre_eV": -3.05, "lower_mark_eV": -5.9, "upper_mark_eV": -0.7}, "Te 5s": {"electrons_per_atom": 1.8, "centre_eV": -12.03, "lower_mark_eV": -12.5, "upper_mark_eV": -6.7}, "Te 5p": {"electrons_per_atom": 4.3, "centre_eV": -3.49, "lower_mark_eV": -6.1, "upper_mark_eV": -0.9}}, "states_at_the_fermi_level_per_eV_per_atom": 0.046, "mean_states_per_eV_per_atom_in_ranges_from_the_fermi_level": {"−1.5 to 0 eV": 0.59, "−0.3 to 0 eV": 0.19, "0 to 0.3 eV": 0.014, "0 to 1.5 eV": 0.087}, "shares_at_the_fermi_level_percent": {"Au 5d": 35, "Sb 5p": 21, "Te 5p": 10, "Sb 5s": 1, "the rest": 34}, "states_at_the_fermi_level_per_eV_per_atom_of_its_element": {"Au 5d": 0.027, "Sb 5s": 0.001, "Sb 5p": 0.047, "Te 5s": 0.001, "Te 5p": 0.022}}, "ground_state": {"method": "r²SCAN+rVV10", "program": "our DFT code", "energy_above_hull_meV_per_atom": 131, "magnetic_order": "none"}, "notes_on_the_results": {"notes": ["Within 1.5 eV of the Fermi level the density of states, per eV and atom and averaged over about 0.1 eV, is highest (1.07) at the lower end of that range. Within 1.5 eV of the Fermi level it is lowest (0.013) at +0.15 eV."]}, "run_times": {"this_property": ["Our DFT code, r²SCAN+rVV10 single point with density of states (5 atoms, 6×6×6 k-mesh, 14×14×14 k-mesh for the density of states): 18 s on 16 vCPUs (AMD EPYC)."]}}